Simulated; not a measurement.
{"formula": "AlGeP", "space_group": "P3m1", "property": "point defect", "of": {"defect": "As on P's site", "site": ["P", "1c", "2/3", "1/3", 0.4067]}, "method": {"name": "r²SCAN supercell at one k-point, searched from several starting structures in PBEsol, corrected for its size, and set against HSE06's band edges", "program": "VASP 6.6.1, with our DFT code for the band edges and the permittivity, and pydefect 0.10.1 for the correction"}, "notes": ["An electron that might trap itself beside it wasn't sought. Only the nearest neighbours are listed, so longer bonds may be left out."], "caution": "Some of these results are doubtful; see the notes after them.", "structure": {"cell": {"a": 3.92, "c": 9.641}, "sites": [["Al", "1a", 0, 0, 0], ["Al", "1b", "1/3", "2/3", 0.3268], ["Ge", "1a", 0, 0, 0.7411], ["Ge", "1c", "2/3", "1/3", 0.6521], ["P", "1b", "1/3", "2/3", 0.0816], ["P", "1c", "2/3", "1/3", 0.4067]], "relaxed_in": "r²SCAN", "starting_structure": "a calculated one from the Alexandria database"}, "values": {"host_band_gap_eV": 1.29, "stable_charges": [0], "transition_levels": [], "formation_energy_with_fermi_level_at_valence_band_top_eV": {"0": 0.15}, "formation_energy_with_fermi_level_in_mid_gap_eV": 0.15, "growth_for_these_energies": {"favours_the_defect": "most", "chemical_potentials_from_elements_at_0_K_eV": {"As": -0.12, "P": -0.36}, "in_equilibrium_with": ["the phases into which the crystal would decompose, in its place", "solid AlP from the Materials Project", "solid AlAs from the Materials Project"]}}, "ground_state": {"method": "r²SCAN", "program": "our DFT code", "energy_above_hull_meV_per_atom": 63, "magnetic_order": "none"}, "notes_on_the_results": {"notes": ["Charges from +2 to −2 were calculated, in a supercell of 54 atoms whose images lie 11.8 Å apart. There, at one mean-value k-point, away from Γ, VASP relaxed 16 defect structures with PBEsol, and then, with r²SCAN, the best at each charge that the defect held. A relaxation stops, often at its first step in the second functional, once it is predicted to gain under 4 meV more in the first or 8 meV in the second, and that gain is counted. One that runs out of steps may have up to 50 meV left. The size correction (after Kumagai and Oba) uses a static permittivity of 11.3 to 11.4 by axis. Of two sites it is on the one that is lowest at a charge of 0, by 0.01 eV in PBEsol. Its other charges were started only there, and on another site its levels may differ.", "Aligned by the mean electrostatic potential, HSE06's valence-band top lies 0.21 eV below r²SCAN's, and its conduction-band bottom 0.08 eV above r²SCAN's, whose gap is 1.00 eV with the supercell's settings. Unless it is said below, a deep level stays put while those edges move, so its depth changes by that edge's shift.", "The defect is neutral at every Fermi level, with no level in the gap.", "At a charge of 0, it has 1 Ge at 2.44 Å and 3 Al at 2.45 Å, where P had 1 Ge at 2.37 Å and 3 Al at 2.39 Å.", "These energies put the crystal 63 meV per atom above its competing phases of other formulas, so it is taken as level with them, which narrows the chemical potentials' range or fixes them.", "No growth is in equilibrium with so unstable a crystal. Its own atoms' chemical potentials are on average 0.06 eV higher than those that are used, and one element's may be many times that, which would shift the formation energies, but not the levels.", "The remaining notes are on the crystal's structure and ground state.", "At its size, the gap in r²SCAN is typically 20 to 40% too narrow, by our tests, and can be under half the real one."], "on_the_method": {"known_error": "This sort of defect wasn't checked systematically, but donors' levels deeper than 0.1 eV were 0.4 eV from measured ones on average, and anion vacancies' 0.6 eV; formation energies were 0.5 eV off for Schottky and Frenkel pairs, nearly all in halides, and a like calculation of neutral oxygen vacancies was 0.8 eV off."}}, "run_times": {"this_property": ["Our DFT code, r²SCAN single point (6 atoms, 72 k-points): 6 s on 4 vCPUs (AMD EPYC).", "Our DFT code, HSE06 single point (6 atoms, 144 k-points): 27 s on 16 vCPUs (AMD EPYC).", "Our DFT code, r²SCAN single point with band energies (6 atoms, 144 k-points, bands at 4 k-points): 5 s on 4 vCPUs (AMD EPYC).", "Our DFT code, r²SCAN DFPT Γ-point phonons, permittivity and Born charges with their ground state (6 atoms, 243 k-points, 1,125-point k-mesh for the density and further k-points of its own for the field's response): 39 s on 16 vCPUs (AMD EPYC).", "pydefect, finite-size charge corrections, 12 runs: 2 to 3 s each on 4 vCPUs (Intel Xeon), summing to 25 s.", "Its runs, timed or not, include those on the perfect crystal, and any on an element, but not those behind its hull of competing phases."]}}